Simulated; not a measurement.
{"material": "amorphous Hf₅₀Pb₅₀ oxide", "family": "optical oxide films and glasses", "design": {"base": "Pb", "second": "Hf", "second_percent": 50, "third": null, "third_percent": 0, "fourth": null, "fourth_percent": 0}, "nominal_atomic_percent": {"Hf": 20.0, "O": 60.0, "Pb": 20.0}, "method": "One cell of this glass, which learned potentials quenched from the melt and DFT then relaxed. One cell's values scatter about the glass's. Springs kept the hot anions from pairing. So fast a quench leaves more disorder than a real glass has, and the composition may really crystallise or unmix. VASP then calculated the cells in r²SCAN+rVV10 at one k-point, without spin. A cell counts as relaxed if no force is over 0.15 eV/Å. A learned potential proposes how the ions follow a strain or a field, and directions in which it slides are pinned. That can leave one cell's modulus a fifth too high. The moduli are Voigt's averages, an upper bound. Neighbours are counted within 1.32 times the cation's usual distance to its three nearest anions, and their means are over the cations. The mean bond length averages each kind of bond's median. The formation energy is from the elements' crystals and molecules, whose runs had their own cutoff and k-meshes, with no correction. The electrons' responses are plain r²SCAN's. The spectrum is of independent electrons on a finer mesh, with the empty bands raised by HSE06's shift. Tauc's line is fitted where α is 30,000 to 200,000 per cm, and no gap is given where it ends well below the cells' lowest transitions. The index is at 633 nm, from ε∞ in a finite field, with that spectrum's dispersion.", "check_against_measurements": {"summary": "Against measurements on dense films and bulk glasses of oxides and oxynitrides, this method's mean error, and its root-mean-square error in a change, were: density 1% low and 5% (45 cases); Young's modulus 18% low and 21% (29 cases); index 1% high and 3% (34 cases); dielectric constant κ 3% low and 37% (76 cases); Tauc gap 13% low and 23% (31 cases, and 1 with no value). Over amorphous materials of all sorts, they were 1% high and 2% for 50 bond lengths, and 1% high and 13% for 53 coordination numbers. No formation energy or thermal conductivity was compared.", "properties": {"density": {"bar": "met", "least_change_taken_as_resolved": "12%"}, "Young's modulus": {"bar": "missed, with an error in a change of 21% (23% among films), against a bar of 11% and 64% for predicting no change", "least_change_taken_as_resolved": "26%"}, "refractive index": {"bar": "missed, with an error in a change of 4.1% among films, against a bar of 3.5% and 19% for predicting no change", "least_change_taken_as_resolved": "7%"}, "dielectric constant κ": {"bar": "missed, with an error in a change of 37% (45% among films), against a bar of 15% and 90% for predicting no change", "least_change_taken_as_resolved": "57%"}, "Tauc gap": {"bar": "missed, with an error in a change of 23%, against a bar of 9% and 39% for predicting no change", "least_change_taken_as_resolved": "26%"}, "mean bond length": {"bar": "missed, with an error in a change of 2.7% among films, against a bar of 2% and 22% for predicting no change", "least_change_taken_as_resolved": "4%"}, "mean coordination number": {"bar": "missed, with an error in a change of 13% (15% among films), against a bar of 10% and 69% for predicting no change", "least_change_taken_as_resolved": "17%"}}}, "atoms_in_the_cell": {"Hf": 20, "O": 60, "Pb": 20}, "density_g_per_cm3": 8.685, "youngs_modulus_gpa": 62.621, "mean_coordination": 5.35, "mean_bond_length_angstrom": 2.237, "formation_energy_ev_per_atom": -2.705, "bulk_modulus_gpa": 56.066, "shear_modulus_gpa": 23.831, "hse06_gap_between_levels_at_gamma_ev": 3.564, "failures": ["It gave no response to a field. The electrons didn't reach self-consistency."], "structure_from_the_learned_potential": {"cubic_cell_side_angstrom": 11.932, "positions_angstrom": {"Hf": [[6.086, 10.825, 9.991], [5.898, 9.871, 7.155], [1.886, 3.441, 2.692], [2.537, 6.626, 1.899], [8.909, 9.308, 5.526], [1.291, 5.001, 5.395], [7.938, 3.106, 3.061], [6.89, 6.902, 7.959], [11.332, 11.167, 6.327], [4.914, 4.471, 1.321], [6.975, 10.233, 1.15], [0.623, 8.365, 7.203], [7.153, 1.772, 11.761], [1.734, 11.903, 4.251], [0.795, 0.583, 0.718], [0.237, 0.111, 9.364], [9.816, 11.242, 11.564], [2.804, 10.83, 7.577], [10.366, 11.87, 2.957], [5.788, 4.397, 9.356]], "O": [[10.809, 8.974, 6.435], [0.074, 7.289, 8.75], [6.509, 8.813, 8.971], [1.801, 5.475, 3.355], [0.626, 10.377, 7.965], [8.196, 2.988, 1.085], [2.243, 8.306, 2.884], [9.389, 11.111, 6.633], [10.601, 0.635, 1.01], [0.441, 4.406, 7.093], [11.587, 0.544, 4.73], [8.87, 7.787, 4.085], [10.191, 11.196, 9.49], [10.087, 10.328, 4.195], [4.487, 10.597, 8.759], [5.472, 7.843, 6.757], [6.577, 4.739, 2.436], [8.87, 4.373, 4.222], [7.09, 11.209, 8.231], [1.54, 7.0, 0.208], [9.36, 1.612, 3.487], [7.27, 3.386, 10.351], [5.398, 10.146, 11.792], [9.162, 10.486, 1.591], [7.037, 9.867, 5.547], [2.739, 4.58, 0.969], [6.357, 2.383, 4.019], [7.908, 10.329, 11.056], [0.049, 4.665, 10.478], [10.325, 8.973, 11.349], [8.8, 0.961, 10.956], [4.309, 10.589, 6.186], [4.923, 6.321, 9.063], [7.551, 8.102, 1.148], [2.735, 0.184, 0.563], [11.469, 0.851, 7.622], [2.301, 1.659, 3.433], [6.907, 0.306, 1.287], [0.12, 11.058, 11.318], [5.803, 0.793, 10.468], [2.59, 8.75, 7.617], [1.038, 10.082, 5.296], [4.291, 3.257, 8.929], [5.609, 5.129, 11.418], [0.468, 11.462, 2.504], [5.294, 2.576, 0.666], [5.715, 9.639, 2.581], [2.249, 0.241, 9.046], [2.961, 4.048, 5.767], [7.532, 6.504, 9.872], [0.975, 7.025, 5.714], [8.405, 7.567, 6.828], [0.735, 2.581, 1.285], [2.21, 0.385, 6.216], [3.979, 3.616, 2.984], [4.496, 6.54, 1.774], [6.68, 4.937, 7.636], [3.245, 10.935, 3.362], [0.303, 1.6, 10.722], [0.382, 3.612, 4.233]], "Pb": [[4.173, 9.196, 4.327], [4.883, 1.175, 2.632], [0.574, 8.689, 10.775], [10.963, 5.26, 8.636], [6.577, 7.318, 3.026], [5.622, 7.483, 10.953], [9.086, 9.02, 9.358], [9.63, 6.133, 5.324], [3.69, 1.643, 10.702], [5.194, 4.189, 4.786], [10.576, 2.585, 5.285], [8.799, 0.732, 8.268], [3.374, 10.062, 1.168], [3.641, 6.745, 7.302], [2.268, 2.523, 7.442], [0.273, 8.532, 3.904], [8.011, 5.097, 11.688], [2.114, 5.269, 10.752], [10.894, 3.067, 11.749], [9.728, 8.229, 1.536]]}}, "structure_relaxed_by_dft": {"cubic_cell_side_angstrom": 11.837, "positions_angstrom": {"Hf": [[6.052, 10.711, 9.931], [5.845, 9.806, 7.088], [1.844, 3.433, 2.696], [2.487, 6.554, 1.819], [8.831, 9.266, 5.475], [1.243, 4.986, 5.364], [7.87, 3.082, 3.084], [6.85, 6.85, 7.892], [11.231, 11.101, 6.283], [4.862, 4.428, 1.316], [6.956, 10.097, 1.178], [0.614, 8.318, 7.151], [7.098, 1.738, 11.685], [1.743, 11.807, 4.225], [0.801, 0.627, 0.732], [0.247, 0.144, 9.299], [9.765, 11.117, 11.481], [2.787, 10.751, 7.53], [10.296, 11.784, 2.946], [5.796, 4.324, 9.236]], "O": [[10.682, 8.951, 6.464], [0.03, 7.237, 8.69], [6.443, 8.734, 8.905], [1.729, 5.475, 3.325], [0.64, 10.326, 7.911], [8.15, 2.941, 1.112], [2.212, 8.265, 2.763], [9.282, 11.109, 6.534], [10.505, 0.652, 1.012], [0.368, 4.421, 7.052], [11.531, 0.571, 4.697], [8.818, 7.769, 3.995], [10.13, 11.1, 9.393], [10.093, 10.247, 4.202], [4.467, 10.52, 8.681], [5.452, 7.782, 6.666], [6.543, 4.694, 2.4], [8.768, 4.383, 4.226], [7.073, 11.098, 8.186], [1.507, 6.919, 0.116], [9.284, 1.604, 3.509], [7.259, 3.334, 10.272], [5.363, 10.037, 11.734], [9.145, 10.343, 1.608], [6.97, 9.839, 5.468], [2.68, 4.512, 0.948], [6.293, 2.351, 4.038], [7.868, 10.212, 10.987], [11.723, 4.693, 10.42], [10.3, 8.898, 11.237], [8.751, 0.937, 10.858], [4.24, 10.466, 6.107], [4.896, 6.235, 8.945], [7.484, 7.978, 1.113], [2.747, 0.261, 0.567], [11.383, 0.899, 7.567], [2.309, 1.631, 3.362], [6.896, 0.272, 1.306], [0.134, 11.0, 11.247], [5.747, 0.778, 10.394], [2.571, 8.661, 7.631], [1.045, 9.991, 5.285], [4.327, 3.18, 8.733], [5.547, 5.045, 11.297], [0.478, 11.36, 2.489], [5.256, 2.528, 0.682], [5.714, 9.529, 2.617], [2.263, 0.253, 9.016], [2.897, 3.99, 5.689], [7.484, 6.438, 9.796], [0.959, 7.011, 5.651], [8.335, 7.529, 6.718], [0.653, 2.598, 1.318], [2.222, 0.425, 6.179], [3.937, 3.639, 2.989], [4.447, 6.49, 1.715], [6.704, 4.892, 7.533], [3.229, 10.82, 3.306], [0.339, 1.637, 10.653], [0.337, 3.587, 4.216]], "Pb": [[4.128, 9.044, 4.266], [4.847, 1.096, 2.627], [0.647, 8.626, 10.63], [10.737, 5.248, 8.563], [6.562, 7.199, 3.052], [5.526, 7.397, 10.885], [9.053, 8.935, 9.244], [9.619, 6.124, 5.259], [3.651, 1.676, 10.623], [5.155, 4.16, 4.809], [10.474, 2.571, 5.345], [8.707, 0.782, 8.21], [3.306, 9.979, 1.1], [3.612, 6.679, 7.19], [2.244, 2.529, 7.419], [0.258, 8.475, 3.827], [7.951, 5.075, 11.641], [2.001, 5.132, 10.603], [10.678, 2.997, 11.679], [9.683, 8.041, 1.466]]}}, "run_times": ["melt and quench on the learned potential PET-MAD-S 1.6 (with VASP's single points, to correct its pressure), 6 runs (100 atoms): 7,382 to 7,912 s each on 4 vCPUs (AMD EPYC).", "r²SCAN+rVV10 relaxation in VASP, 6 runs (100 atoms): 523 to 1,856 s each on 16 vCPUs (AMD EPYC, Intel Xeon).", "r²SCAN response to a field in VASP, 3 runs (100 atoms): 1,383 to 3,286 s each on 16 vCPUs (AMD EPYC, Intel Xeon).", "r²SCAN response to a field in VASP (again, by damped steps, as the Born charges had missed their sum rule), 3 runs (100 atoms): 2,037 to 3,852 s each on 16 vCPUs (AMD EPYC, Intel Xeon).", "r²SCAN+rVV10 force constants in VASP, 3 runs (100 atoms): 694 to 1,022 s each on 16 vCPUs (AMD EPYC, Intel Xeon).", "r²SCAN+rVV10 elastic constants in VASP, 6 runs (100 atoms): 1,235 to 2,262 s each on 16 vCPUs (AMD EPYC, Intel Xeon).", "HSE06 levels in VASP, 4 runs (100 atoms): 283 to 528 s each on 16 vCPUs (AMD EPYC, Intel Xeon).", "r²SCAN optical spectrum in VASP, 4 runs (100 atoms): 834 to 1,306 s each on 16 vCPUs (AMD EPYC, Intel Xeon).", "r²SCAN response to a field in VASP, with no result: 24,951 s on 16 vCPUs (AMD EPYC)."]}